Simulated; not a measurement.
{"property": "formation energy and charge levels of a defect in a 2D semiconductor or insulator", "host": "monolayer h-BN (honeycomb)", "formula": "BN", "defect": "C on a site of B beside O on a site of N", "symbol": "C_B–O_N", "series": ["Atoms on a site of B, beside O on a site of N, in monolayer h-BN, with what is put in changing", "Monolayers with C on the site of a cation beside O on the site of an anion, with the host changing"], "method": "Plane-wave PAW DFT in our DFT code, on a free-standing monolayer that repeats only in its plane, with no symmetry and no vibrations. r²SCAN+rVV10 made 73 rough relaxations in a cell of 50 sites at one k-point, from different sites, remade bonds, random moves and net spins, and from the lowest neutral shapes among 120 relaxations in the learned potential PET-MAD and in another. r²SCAN+rVV10 relaxed the lowest few at each charge in the main cell of 162 sites at Γ, and HSE06, which has no dispersion here, relaxed the lowest few of those, and each charge's shape at the next. r²SCAN+rVV10 also tried HSE06's lowest. rev-vdW-DF2 relaxed only r²SCAN+rVV10's lowest, or failing that HSE06's. Each of these three functionals has its own lattice, which is held. Forces were brought under 0.025 eV/Å. The charges from −2 to +2 were tried. The screened hybrid is a single point on HSE06's structure. It is r²SCAN with a share of exact exchange that follows the sheet's calculated screening, from 18% at short range to 100% at long range. Spin–orbit coupling is only in the values that name it, which are single points with any moment along the normal. Each listed charge's lowest state in the main cell was tested by our DFT code's search for lower electronic states. A charged cell is corrected to a lone defect by our own form of the dielectric-slab correction (after Komsa and others, Phys. Rev. X 4, 031044), with r²SCAN+rVV10's static polarisabilities and the far atoms' potentials.", "lab_check_and_known_error": "This kind missed its lab check for levels, sites and ionisation energies, and passed it for the type of doping. The levels were measured by tunnelling in Mo and W dichalcogenides on substrates, while these sheets are free, and are themselves uncertain by 0.1 to 0.35 eV. With spin–orbit shifts added, HSE06's one-electron levels missed 21 measured depths by 0.30 eV on average (14% of the gap, against a mark of 10%), mostly by being shallower, and ordered 87% of clearly different pairs rightly. Its charge transition levels missed 12 by 0.29 eV (15%), the screened hybrid's by 0.27 (14%), and both ordered only 55% rightly. HSE06 had the measured type of doping in 24 of 26 cases, and the site, shape or spin in 10 of 14, some of them measured on thicker crystals, and two hosts' ionisation energies missed by 3% on average. Before doubtful measurements were set aside those were 25 of 29, 10 of 15 and, for three hosts, 6%. No formation energy was checked against a measurement. In r²SCAN+rVV10, and mostly in Mo and W dichalcogenides, a cell about twice as large moved formation energies and levels by 0.02 eV on average (under 1% of the mean energy or gap), though a shallow carrier's can move by 0.2. In that functional VASP repeated 49 formation energies to 0.02 eV on average (0.7% of their mean size), and 99 levels to under 0.01 eV (0.3% of the gap). In 59 cases from across this kind, a search with three times the starts found an HSE06 state that was over 0.1 eV lower (4% of a typical gap) at 10 of 195 charges, by up to 0.85 eV, though at none in a Mo or W dichalcogenide.", "definitions": "A defect counts as named while its guests stay near their sites and no other atom leaves its own by most of a bond. Other defects of the same atoms, such as swaps, weren't searched in full. Charge transition levels are thermodynamic, between the lowest shapes and spins found at each charge, and include the weakly screened energy of charging a sheet in vacuum. Of the band gaps, only the screened hybrid's and G₀W₀'s have that energy too, so a level just beyond another method's edge (a negative depth) can be inside a free sheet's gap. The screened hybrid's depths can be a few tenths of an eV too large, as its gap is mostly wider than G₀W₀'s and lacks spin–orbit coupling. A substrate or a dielectric would narrow the gap, and make donors and acceptors shallower. A carrier spreads over the cell if its mean weight on the outer half of the atoms is over 60% of that on all. A charge that is only such a carrier isn't counted, and a method that doesn't hold a charge has no value for its levels. A defect that is positive at mid-gap acts as a donor, and one that is negative as an acceptor, while a neutral one may still be a deep trap. There two charges are given where a level lies within 0.1 eV, and a neutral defect's spread carrier counts as given up. The screening length is 2π times the in-plane polarisability. One-electron levels are Kohn–Sham eigenvalues above that method's valence band, aligned by the far atoms with no charge correction. They're among the ten bands on either side of the last filled one, less those that spread over the cell. Without spin or spin–orbit coupling each holds two electrons. HSE06's solid reservoirs have r²SCAN+rVV10's cells, which are scaled to its own minimum unless they hold layers, chains or molecules. In a limit that is rich in one of the host's elements, the monolayer sets the other's, and no further compound is considered. A method in which the monolayer is unstable against its elements has no such limits. Heights count from the bent sheet, and nearest atoms are in Å from the defect's middle, with z along the normal. Moments are Hirshfeld's. A small v is a vacancy.", "notes": ["The bottom of this sheet's conduction band is a weakly bound state near the vacuum level, so depths from it are less sure.", "C_B–O_N(+1) is counted, in r²SCAN+rVV10 and the runs that start from it, with another shape. There: One C lies 0.35 Å along the normal and 0.20 Å sideways from a site of B, with 2 N at 1.34 Å. One O lies 0.25 Å along the normal and 0.13 Å sideways from a site of N, with 2 B at 1.41 Å. The two sites are 1.44 Å apart. The sheet bends by 0.2 Å across the cell. The C and the O are 1.92 Å apart.", "At the charge -2, HSE06 didn't hold a further electron at the defect."], "host_values": {"lattice_constants_Å": {"HSE06": [2.495], "r²SCAN+rVV10": [2.499], "rev-vdW-DF2": [2.509]}, "bonds_in_HSE06_Å": {"B–N": [1.44]}, "band_gap_eV": {"HSE06": 5.67, "screened hybrid": 7.72, "r²SCAN+rVV10": 5.21, "rev-vdW-DF2": 4.36, "r²SCAN+rVV10 with spin–orbit coupling": 5.21, "G₀W₀ from r²SCAN, on HSE06's structure": 7.34}, "valence_band_from_the_vacuum_eV": {"HSE06": -6.57, "screened hybrid": -7.85, "r²SCAN+rVV10": -6.04, "rev-vdW-DF2": -5.97, "r²SCAN+rVV10 with spin–orbit coupling": -6.04}, "static_screening_length_in_r²SCAN+rVV10_Å": 8.6, "formation_energy_eV_per_formula_unit": {"HSE06": -2.67, "r²SCAN+rVV10": -2.69, "rev-vdW-DF2": -2.55}}, "formation_energy_when_neutral_eV": {"from graphite, O₂ gas, α-B and N₂ gas": {"HSE06": 4.32, "r²SCAN+rVV10": 4.27, "rev-vdW-DF2": 4.05}, "on the two limits": "They are lower bounds, since a guest's own compounds with the host's elements may form first, which can raise them by several eV.", "B-rich, with C from graphite and O from O₂ gas": {"HSE06": 1.65, "r²SCAN+rVV10": 1.59, "rev-vdW-DF2": 1.5}, "N-rich, with C from graphite and O from O₂ gas": {"HSE06": 1.65, "r²SCAN+rVV10": 1.59, "rev-vdW-DF2": 1.5}}, "energy_to_part_it_into_its_two_neutral_defects_eV": {"HSE06": 1.66, "r²SCAN+rVV10": 1.59, "rev-vdW-DF2": 1.61}, "charge_with_the_Fermi_level_at_mid_gap": {"HSE06": "0", "screened hybrid": "0", "r²SCAN+rVV10": "0", "rev-vdW-DF2": "0"}, "charges_stable_within_the_gap": {"HSE06": [1, 0], "screened hybrid": [2, 1, 0, -1]}, "charge_transition_levels": [{"transition": "(+2/+1)", "caution": "Some of these results are doubtful; see the notes after them.", "from_the_vacuum_eV": {"HSE06": -6.63, "screened hybrid": -6.83, "r²SCAN+rVV10": -6.71, "rev-vdW-DF2": -6.71, "r²SCAN+rVV10 with spin–orbit coupling": -6.71}, "above_the_valence_band_eV": {"HSE06": -0.06, "screened hybrid": 1.02, "r²SCAN+rVV10": -0.67, "rev-vdW-DF2": -0.73, "r²SCAN+rVV10 with spin–orbit coupling": -0.67}, "below_the_conduction_band_eV": {"HSE06": 5.73, "screened hybrid": 6.7, "r²SCAN+rVV10": 5.87, "rev-vdW-DF2": 5.1, "r²SCAN+rVV10 with spin–orbit coupling": 5.87}, "notes_on_the_results": {"caution": ["At the charge +1, r²SCAN+rVV10 has another shape or spin than HSE06, and rev-vdW-DF2 starts from that."]}}, {"transition": "(+1/0)", "caution": "Some of these results are doubtful; see the notes after them.", "from_the_vacuum_eV": {"HSE06": -4.85, "screened hybrid": -4.87, "r²SCAN+rVV10": -4.77, "rev-vdW-DF2": -5.03, "r²SCAN+rVV10 with spin–orbit coupling": -4.77}, "above_the_valence_band_eV": {"HSE06": 1.72, "screened hybrid": 2.98, "r²SCAN+rVV10": 1.27, "rev-vdW-DF2": 0.94, "r²SCAN+rVV10 with spin–orbit coupling": 1.27}, "below_the_conduction_band_eV": {"HSE06": 3.95, "screened hybrid": 4.74, "r²SCAN+rVV10": 3.93, "rev-vdW-DF2": 3.42, "r²SCAN+rVV10 with spin–orbit coupling": 3.93}, "notes_on_the_results": {"caution": ["At the charge +1, r²SCAN+rVV10 has another shape or spin than HSE06, and rev-vdW-DF2 starts from that."]}}, {"transition": "(0/-1)", "caution": "Some of these results are doubtful; see the notes after them.", "from_the_vacuum_eV": {"HSE06": -0.86, "screened hybrid": -0.95, "r²SCAN+rVV10": -1.03, "rev-vdW-DF2": -1.28, "r²SCAN+rVV10 with spin–orbit coupling": -1.03}, "above_the_valence_band_eV": {"HSE06": 5.71, "screened hybrid": 6.89, "r²SCAN+rVV10": 5.01, "rev-vdW-DF2": 4.7, "r²SCAN+rVV10 with spin–orbit coupling": 5.01}, "below_the_conduction_band_eV": {"HSE06": -0.04, "screened hybrid": 0.83, "r²SCAN+rVV10": 0.19, "rev-vdW-DF2": -0.33, "r²SCAN+rVV10 with spin–orbit coupling": 0.19}, "notes_on_the_results": {"caution": ["In rev-vdW-DF2 electrons reach far into the cell's vacuum, so that state may not be bound."]}}], "agreement_of_the_methods": "HSE06, r²SCAN+rVV10 and rev-vdW-DF2 agree on the sign of the formation energy from the elements, and span 0.27 eV, or 6% of the largest. HSE06, screened hybrid, r²SCAN+rVV10 and rev-vdW-DF2 agree on its charge at mid-gap. From the vacuum, the 4 functionals' (+2/+1) levels span 0.20 eV, or 4% of HSE06's gap. From the vacuum, the 4 functionals' (+1/0) levels span 0.26 eV, or 5% of HSE06's gap. From the vacuum, the 4 functionals' (0/-1) levels span 0.42 eV, or 7% of HSE06's gap.", "states": [{"charge": 2, "method": "HSE06", "net_spin_μB": 0, "structure": "One C lies 0.06 Å sideways from a site of B, with 2 N at 1.32 Å and 1 O at 1.42 Å. One O lies 0.08 Å sideways from a site of N, with 1 C at 1.42 Å and 2 B at 1.55 Å. The two sites are 1.44 Å apart. The C and the O are 1.42 Å apart.", "Bader_charges_e": ["C +1.69", "O -1.40"], "one_electron_levels_in_the_gap_eV": {"HSE06": ["2.41: empty, 39% on C, 35% on N, 20% on B, 6% on O", "4.35: empty, 72% on B, 22% on N, 5% on O", "4.62 (×2): empty, 54% on B, 28% on N, 10% on O, 8% on C", "4.96: empty, 73% on B, 26% on N", "5.41: empty, 71% on B, 27% on N", "5.49: empty, 73% on B, 26% on N", "5.63: empty, 72% on B, 27% on N"], "r²SCAN+rVV10 with spin–orbit coupling": ["1.59 (×2): empty", "3.64 (×2): empty", "3.89 (×2): empty", "3.96 (×2): empty", "4.21 (×2): empty", "4.66 (×2): empty", "4.74 (×2): empty", "4.87 (×2): empty", "5.07 (×2): empty", "5.11 (×2): empty"]}, "charge_correction_eV": 3.54, "nearest_atoms": ["C 0.00 -0.71 0.02", "O 0.00 0.71 0.02", "N 1.17 -1.32 0.03", "N -1.17 -1.32 0.03", "B -1.31 1.54 0.01", "B 1.31 1.54 0.01", "B 1.23 -2.84 0.04", "B -1.23 -2.84 0.04", "N -1.23 2.93 0.01", "N 1.23 2.93 0.01", "N 2.49 0.79 0.01", "N -2.49 0.79 0.01", "B -2.51 -0.63 0.02", "B 2.51 -0.63 0.02", "N 0.00 -3.53 0.05", "B 0.00 3.69 0.01"]}, {"charge": 1, "method": "HSE06", "net_spin_μB": 1, "structure": "One C lies 0.32 Å along the normal and 0.07 Å sideways from a site of B, with 2 N at 1.38 Å and 1 O at 1.56 Å. One O lies 0.05 Å along the normal from a site of N, with 2 B at 1.48 Å and 1 C at 1.56 Å. The two sites are 1.44 Å apart. The sheet bends by 0.2 Å across the cell. The C and the O are 1.56 Å apart.", "largest_moments_μB": ["C 0.53", "N 0.10", "N 0.10", "O 0.08"], "Bader_charges_e": ["C +1.16", "O -1.41"], "one_electron_levels_in_the_gap_eV": {"HSE06": ["0.88: up, filled, 40% on C, 40% on N, 12% on B, 8% on O", "5.09: up, empty, 66% on B, 20% on N, 8% on C, 7% on O", "5.38: up, empty, 74% on B, 23% on N", "5.53: up, empty, 49% on B, 39% on N, 7% on O, 6% on C", "3.91: down, empty, 48% on C, 25% on N, 21% on B, 6% on O", "5.18: down, empty, 68% on B, 21% on N, 6% on O, 5% on C", "5.40: down, empty, 73% on B, 23% on N", "5.59: down, empty, 50% on B, 40% on N, 5% on O"], "r²SCAN+rVV10 with spin–orbit coupling": ["0.07: filled", "2.76: empty", "3.13: empty", "3.63: empty", "4.75 (×2): empty", "4.90: empty", "4.93: empty", "4.96: empty", "5.06: empty", "5.13 (×2): empty", "5.19 (×4): empty"]}, "charge_correction_eV": 0.88, "nearest_atoms": ["C 0.00 -0.75 0.44", "O 0.00 0.75 0.03", "N 1.20 -1.38 0.15", "N -1.20 -1.38 0.17", "B -1.28 1.50 0.06", "B 1.27 1.50 0.06", "B -1.23 -2.85 0.10", "B 1.23 -2.85 0.08", "N 2.47 0.76 0.12", "N -2.47 0.76 0.13", "N -1.24 2.91 0.01", "N 1.23 2.91 0.03", "B 2.48 -0.68 0.13", "B -2.48 -0.68 0.15", "N 0.00 -3.57 0.09", "B 0.00 3.65 0.01"], "next_states_found": [{"higher_by_eV": {"HSE06": 0.0}, "net_spin_μB": 1, "structure": "One C lies 0.35 Å along the normal and 0.20 Å sideways from a site of B, with 2 N at 1.33 Å. One O lies 0.24 Å along the normal and 0.12 Å sideways from a site of N, with 2 B at 1.41 Å. The two sites are 1.44 Å apart. The sheet bends by 0.3 Å across the cell. The C and the O are 1.91 Å apart."}]}, {"charge": 0, "method": "HSE06", "net_spin_μB": 0, "structure": "One C lies 0.59 Å along the normal and 0.09 Å sideways from a site of B, with 2 N at 1.39 Å. One O lies 0.65 Å along the normal and 0.21 Å sideways from a site of N, with 2 B at 1.39 Å. The two sites are 1.44 Å apart. The sheet bends by 0.4 Å across the cell. The C and the O are 2.31 Å apart.", "Bader_charges_e": ["C +0.82", "O -1.62"], "one_electron_levels_in_the_gap_eV": {"HSE06": ["1.65: filled, 62% on C, 19% on N, 10% on B, 8% on O", "5.26: empty, 39% on C, 38% on B, 20% on N"], "r²SCAN+rVV10 with spin–orbit coupling": ["1.74 (×2): filled", "4.35 (×2): empty"]}, "nearest_atoms": ["C 0.00 -1.09 0.68", "O 0.00 0.65 -0.84", "B -1.20 1.21 -0.42", "B 1.20 1.21 -0.42", "N 1.17 -1.76 0.32", "N -1.17 -1.76 0.32", "N -1.24 2.64 -0.29", "N 1.24 2.64 -0.29", "N 2.40 0.43 -0.15", "N -2.40 0.43 -0.15", "B -2.41 -0.99 0.11", "B 2.41 -0.99 0.11", "B 1.22 -3.20 0.17", "B -1.22 -3.20 0.17", "B 0.00 3.36 -0.28", "N 0.00 -3.93 0.17"]}, {"charge": -1, "method": "HSE06", "net_spin_μB": 1, "structure": "One C lies 0.81 Å along the normal and 0.09 Å sideways from a site of B, with 2 N at 1.47 Å. One O lies 0.68 Å along the normal and 0.22 Å sideways from a site of N, with 2 B at 1.38 Å. The two sites are 1.44 Å apart. The sheet bends by 0.5 Å across the cell. The C and the O are 2.52 Å apart.", "largest_moments_μB": ["C 0.59", "B 0.06", "B 0.06", "N 0.05", "N 0.05"], "Bader_charges_e": ["C +0.33", "O -1.64"], "one_electron_levels_in_the_gap_eV": {"HSE06": ["0.17: up, filled, 86% on N, 12% on B", "0.69: up, filled, 81% on N, 17% on B", "2.83: up, filled, 65% on C, 21% on N, 10% on B", "4.82: up, filled, 55% on C, 23% on B, 19% on N", "0.04: down, filled, 77% on N, 12% on B, 7% on O", "0.19: down, filled, 86% on N, 12% on B", "0.68: down, filled, 82% on N, 17% on B", "3.40: down, filled, 67% on C, 19% on N, 11% on B"], "r²SCAN+rVV10 with spin–orbit coupling": ["0.04: filled", "0.10: filled", "0.19 (×2): filled", "0.72 (×2): filled", "2.77: filled", "3.30: filled", "4.52: filled"]}, "charge_correction_eV": 0.95, "nearest_atoms": ["C 0.00 -0.85 -0.93", "O 0.00 0.91 0.87", "B -1.19 1.44 0.42", "B 1.19 1.44 0.42", "N 1.20 -1.49 -0.38", "N -1.20 -1.49 -0.38", "B 2.39 -0.76 -0.06", "B -2.39 -0.76 -0.05", "N -1.24 2.88 0.25", "N 1.24 2.88 0.26", "N 2.41 0.68 0.20", "N -2.41 0.68 0.20", "B 1.23 -2.91 -0.28", "B -1.23 -2.91 -0.28", "B 0.00 3.60 0.23", "N 0.00 -3.66 -0.34"]}], "lowest_neutral_shapes_of_the_search": [{"method": "r²SCAN+rVV10, roughly, in the small cell", "above_the_lowest_eV": 0.0, "net_spin_μB": 0, "structure": "One C lies 0.60 Å along the normal and 0.10 Å sideways from a site of B, with 2 N at 1.40 Å. One O lies 0.64 Å along the normal and 0.22 Å sideways from a site of N, with 2 B at 1.39 Å. The two sites are 1.44 Å apart. The sheet bends by 0.3 Å across the cell. The C and the O are 2.30 Å apart."}, {"method": "r²SCAN+rVV10, roughly, in the small cell", "above_the_lowest_eV": 1.42, "net_spin_μB": 0, "structure": "One N lies 1.00 Å along the normal and 0.65 Å sideways from a site of N, with 1 C at 1.27 Å and 1 B at 1.47 Å. From it, that site's other neighbours are 1 B at 2.47 Å. One C lies 0.34 Å along the normal and 0.82 Å sideways from a site of N, with 2 N at 1.27 and 1.50 Å and 1 B at 1.60 Å. One O lies 0.36 Å along the normal and 0.18 Å sideways from a site of N, with 2 B at 1.38 Å. A site of B is empty. The sheet bends by 0.4 Å across the cell. The C and the O are 2.62 Å apart."}, {"method": "r²SCAN+rVV10, roughly, in the small cell", "above_the_lowest_eV": 1.92, "net_spin_μB": 0, "structure": "One C lies 0.74 Å along the normal and 0.26 Å sideways from a site of B, with 1 O at 1.21 Å and 2 N at 1.41 Å. One O lies 1.71 Å along the normal and 0.55 Å sideways from a site of B, with 1 C at 1.21 Å. A site of N is empty, and around it B–B is 2.05 Å, against 2.50 Å in the perfect sheet. The two sites are 1.44 Å apart. The sheet bends by 0.3 Å across the cell. The C and the O are 1.20 Å apart."}], "run_times": ["r²SCAN+rVV10 single point in our DFT code (50 atoms): 9 s on 4 vCPUs (AMD EPYC).", "r²SCAN+rVV10 rough relaxations of the search, up to eight in turn, in our DFT code, 17 runs (50 atoms): 25 to 3,619 s each on 4 vCPUs (AMD EPYC 9755).", "relaxations with a learned potential, and not DFT (50 atoms): 9 s on one shared H100.", "relaxations with the learned potential PET-MAD, and not DFT (50 atoms): 162 s on 16 vCPUs (AMD EPYC).", "r²SCAN+rVV10 single point in our DFT code, 6 runs (162 atoms): 28 to 131 s each on 16 vCPUs (AMD EPYC, Intel Xeon 6975P-C, Intel Xeon Platinum 8259CL).", "r²SCAN+rVV10 relaxation in our DFT code, 8 runs (162 atoms): 142 to 7,444 s each on 16 vCPUs (AMD EPYC 9755, Intel Xeon 6975P-C).", "HSE06 single point in our DFT code (162 atoms): 16 s on one H200.", "HSE06 relaxation in our DFT code, 11 runs (162 atoms): 16 to 126 s each on one H100.", "HSE06 search for a lower electronic state in our DFT code, 5 runs (162 atoms): 27 to 38 s each on one H100.", "r²SCAN+rVV10 search for a lower electronic state in our DFT code, 4 runs (162 atoms): 154 to 284 s each on 16 vCPUs (Intel Xeon 6975P-C).", "screened hybrid single point in our DFT code (162 atoms): 33 s on one H200.", "screened hybrid single point with a search for a lower electronic state in our DFT code, 4 runs (162 atoms): 33 to 83 s each on one H100.", "rev-vdW-DF2 single point in our DFT code (162 atoms): 27 s on 16 vCPUs (AMD EPYC).", "rev-vdW-DF2 relaxation with a search for a lower electronic state in our DFT code, 4 runs (162 atoms): 105 to 1,066 s each on 16 vCPUs (Intel Xeon 6975P-C).", "r²SCAN+rVV10 spin–orbit single point in our DFT code (162 atoms): 14 s on one H200.", "r²SCAN+rVV10 spin–orbit single point with a search for a lower electronic state in our DFT code, 4 runs (162 atoms): 11 to 27 s each on one H100."]}